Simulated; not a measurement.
{"formula": "SrRhPdSn2", "space_group": "P4/nmm", "property": "Bader charges", "method": {"name": "r²SCAN, with Bader's analysis of the density", "program": "our DFT code", "known_error": "In our tests on over 100 crystals, our DFT code's and VASP's mean charges of an element differed by 0.01 e in the median, and by about 0.3 e at most, in perchlorates, where our DFT code's match a calculation with all the electrons."}, "notes": ["A Bader charge is not an oxidation state: in a salt it's usually smaller, and in an alloy it also counts how the atoms share the space.", "Our own script averages the atoms' charges, and gives any maximum of the density on a bond between two like atoms of a non-metal or metalloid to those atoms.", "Electrons between the atoms, as in an electride, count as an atom's unless the density has a maximum there.", "The values leave out spin–orbit coupling."], "structure": {"origin_choice": 2, "cell": {"a": 4.49, "c": 11.221}, "sites": [["Sr", "2c", 0.25, 0.25, 0.2437], ["Rh", "2a", 0.75, 0.25, 0], ["Pd", "2c", 0.25, 0.25, 0.6378], ["Sn", "2b", 0.75, 0.25, 0.5], ["Sn", "2c", 0.25, 0.25, 0.8787]], "relaxed_in": "r²SCAN", "starting_structure": "a calculated one from the Open Quantum Materials Database"}, "values": {"mean_charges_e": {"Sr": 1.43, "Rh": -0.78, "Pd": -1.01, "Sn": 0.18}, "mean_basin_volumes_Å3": {"Sr": 19.2, "Rh": 22.6, "Pd": 24.8, "Sn": 23.3}}, "ground_state": {"method": "r²SCAN", "program": "our DFT code", "energy_above_hull_meV_per_atom": 0, "magnetic_order": "none"}, "run_times": {"this_property": ["Our DFT code, r²SCAN single point with Bader charges (10 atoms, 384 k-points): 28 s on 4 vCPUs (AMD EPYC)."]}}